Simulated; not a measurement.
{"material": "amorphous In₅₀Hf₂₇Si₁₇Ge₆ oxide", "nominal_atomic_percent": {"Ge": 2.18, "Hf": 9.82, "In": 18.18, "O": 63.64, "Si": 6.18}, "how_its_cells_were_made": "The learned potential PET-MAD-S 1.6 cooled 6 melts of about 99 atoms (starting temperature 3900 to 4500 K) at 86 to 99 K/ps, with its pressure corrected to DFT's, to 45% of their starting temperature, and then to 300 K in a few ps. VASP, in r²SCAN+rVV10 without spin, then relaxed each glass's atoms and volume at 0 K. Springs kept the hot anions from pairing. So fast a quench leaves more disorder than a real glass has, and the composition may really crystallise or unmix.", "cell": "Number 1 of 6. One cell's values scatter about the glass's.", "atoms_in_the_cell": {"Ge": 2, "Hf": 10, "In": 18, "O": 63, "Si": 6}, "structure": {"method": "A learned potential's quench, last relaxed in r²SCAN+rVV10 by our DFT code.", "cubic_cell_side_angstrom": 10.887, "positions_angstrom": {"Ge": [[3.35, 1.9, 8.7], [3.54, 1.19, 2.4]], "Hf": [[7.38, 0.43, 3.07], [7.03, 1.96, 8.36], [6.51, 6.64, 9.46], [9.28, 9.66, 8.86], [5.53, 3.7, 4.31], [1.18, 8.21, 8.93], [7.21, 9.07, 0.45], [4.66, 6.41, 1.66], [5.09, 0.57, 5.47], [2.23, 2.51, 5.48]], "In": [[6.36, 3.82, 0.88], [3.14, 5.48, 9.87], [8.82, 1.22, 0.17], [5.58, 7.28, 6.42], [1.11, 0.61, 0.1], [8.83, 7.55, 5.99], [3.03, 5.98, 4.78], [9.09, 4.46, 3.52], [0.74, 5.11, 7.11], [10.83, 1.53, 2.93], [5.24, 0.87, 10.88], [10.7, 2.04, 7.88], [10.56, 8.69, 1.07], [4.52, 4.41, 7.29], [8.13, 4.62, 6.94], [3.58, 9.17, 10.78], [1.97, 4.1, 2.34], [0.48, 10.2, 5.74]], "O": [[4.77, 6.31, 8.38], [3.33, 7.15, 0.26], [4.77, 2.24, 1.56], [0.07, 9.06, 7.56], [1.54, 9.34, 10.67], [10.33, 8.16, 9.85], [2.97, 1.04, 10.16], [5.07, 5.39, 5.42], [7.54, 4.12, 4.89], [6.4, 3.85, 7.84], [5.04, 5.12, 10.87], [5.61, 4.74, 2.63], [8.78, 1.73, 2.35], [6.93, 0.21, 1.12], [0.42, 3.79, 8.95], [6.96, 7.85, 4.93], [2.26, 1.6, 7.38], [7.85, 5.38, 10.12], [3.49, 3.62, 8.93], [6.21, 1.77, 4.02], [10.31, 5.23, 0.15], [4.54, 2.52, 5.99], [9.74, 5.9, 6.92], [1.98, 1.92, 1.96], [10.63, 2.52, 0.29], [6.1, 7.37, 0.47], [7.0, 2.38, 10.47], [8.26, 9.39, 6.93], [4.95, 9.75, 6.66], [3.59, 0.95, 4.14], [1.65, 6.31, 8.61], [0.51, 7.56, 2.55], [9.44, 6.41, 4.1], [0.43, 3.22, 6.21], [7.27, 6.6, 7.38], [5.84, 10.13, 4.11], [2.99, 5.9, 2.69], [9.8, 0.46, 6.76], [10.66, 0.48, 9.35], [7.62, 8.36, 9.43], [3.57, 7.65, 6.08], [7.46, 9.11, 2.58], [8.79, 7.3, 0.98], [5.46, 9.75, 10.35], [3.24, 3.59, 3.98], [10.41, 8.57, 4.86], [5.04, 1.37, 8.65], [8.77, 2.87, 7.89], [7.02, 0.84, 6.52], [8.6, 10.79, 4.58], [0.08, 3.65, 3.16], [3.02, 9.01, 8.38], [5.13, 7.76, 3.06], [9.05, 9.96, 0.15], [8.21, 4.7, 1.63], [1.03, 6.39, 4.96], [0.9, 1.1, 4.71], [0.12, 10.72, 1.75], [8.02, 0.4, 9.13], [3.82, 10.61, 1.51], [2.63, 4.55, 6.35], [2.49, 10.08, 5.94], [1.79, 4.29, 0.26]], "Si": [[8.37, 10.84, 6.17], [0.29, 3.94, 10.55], [8.83, 5.76, 0.51], [6.34, 8.63, 3.65], [3.44, 9.14, 6.81], [10.88, 7.23, 4.02]]}}, "density": {"method": "The volume that VASP's r²SCAN+rVV10 gave after the learned potential's quench.", "known_error": "It was 4% from the measured density (root mean square) in 45 oxide glasses and dense films.", "g_per_cm3": 6.66}, "thermal_conductivity": {"method": "Calculated by the harmonic theory of Allen and Feldman, in r²SCAN+rVV10 without spin, by our plane-wave PAW DFT code. That relaxed the cell's atoms again at its volume, to 0.003 eV/Å, and found its force constants by perturbation theory, at 500 eV and Γ. They were interpolated to 4×4×4 wavevectors, with the long-ranged forces of the Born charges. A mode's diffusivity sums its couplings to the others by the heat flux, and we gave that sum's delta function a Gaussian's standard deviation of 1.1 meV, which is four spacings of the lower half of the modes. The modes have Bose–Einstein statistics, and the structure is frozen at every temperature. Anharmonicity, the long free paths of sound waves, any electrons' heat and a film's interfaces are left out.", "known_error": "It usually reads low, and it failed its check on films. For about 55 bulk oxide glasses at room temperature, it gave a median 0.8 of the measured value, and 0.65 to 1.1 for eight in ten. About a quarter of those were measured as diffusivities, which we multiplied by our own heat capacities. For 19 oxide and nitride films the median was 0.8 too, but that range was 0.5 to 1.6, and it predicted the changes between one laboratory's films no better than assuming none. In–Zn and In–Ga–Zn oxides read 0.45 to 0.75, and no oxide of Hf or Zr could be checked. Other temperatures are nearly unchecked, and the cold values can be much lower still, as Si₃N₄'s was at 100 K.", "cautions": ["Some of these results are doubtful; see the notes after them."], "at_300_k_w_per_m_k": 0.691, "along_x_y_and_z_at_300_k_w_per_m_k": [0.69, 0.685, 0.699], "by_temperature_w_per_m_k": {"100 K": 0.38, "150 K": 0.502, "200 K": 0.588, "250 K": 0.649, "300 K": 0.691, "400 K": 0.744, "500 K": 0.774, "600 K": 0.792}, "notes_on_the_results": {"cautions": ["In this cell, some interpolated modes away from Γ are imaginary, and are left out."]}}, "dielectric_response": {"method": "Perturbation theory in r²SCAN+rVV10 by our DFT code, on a shifted 2×2×2 mesh, with the ions' part from the harmonic modes at Γ. One soft mode can dominate that part in a cell.", "known_error": "These weren't themselves checked against measurements. In 356 oxide cells both constants were a median 2% above those of a method in VASP, whose static constant erred by about 25% against measured oxides. That one was 1.6 to 1.8 times too high for five of nine films with much La or Zr, and only 0.4 to 0.6 of the four highest measured constants, those of Nb₂O₅, SrTa₂O₆, LaLuO₃ and a bismuth borate.", "electronic_dielectric_constant": 3.83, "static_dielectric_constant": 13.9, "mean_born_charges_e": {"Ge": 3.4, "Hf": 4.84, "In": 3.31, "O": -2.14, "Si": 3.38}}, "run_times": ["r²SCAN+rVV10 relaxation, perturbation theory with a field and Allen–Feldman sums in our DFT code (99 atoms): 615 s on 16 vCPUs (AMD EPYC)."]}